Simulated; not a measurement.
{"material": "amorphous Si₆₇Al₂₈Sr₅ oxynitride with 56% N", "family": "silicate glasses and oxynitrides", "design": {"base": "Si", "second": "Al", "second_percent": 28, "third": "Sr", "third_percent": 5, "fourth": null, "fourth_percent": 0, "nitrogen": 56}, "nominal_atomic_percent": {"Al": 11.6, "N": 32.8, "O": 25.77, "Si": 27.75, "Sr": 2.07}, "method": "The learned potential PET-MAD-S 1.6 cooled 6 melts of about 104 atoms (starting temperature 3800 to 4200 K) at 84 to 92 K/ps, with its pressure corrected to DFT's, to 45% of their starting temperature, and then to 300 K in a few ps. r²SCAN+rVV10 then relaxed each glass's atoms and volume at 0 K. Springs kept the hot anions from pairing. So fast a quench leaves more disorder than a real glass has, and the composition may really crystallise or unmix. VASP then calculated the cells in r²SCAN+rVV10 at one k-point, without spin. A cell counts as relaxed if no force is over 0.15 eV/Å. A learned potential proposes how the ions follow a strain or a field, and directions in which it slides are pinned. That can leave one cell's modulus a fifth too high. The moduli are Voigt's averages, an upper bound. Neighbours are counted within 1.32 times the cation's usual distance to its three nearest anions, and their means are over the cations. The mean bond length averages each kind of bond's median. The formation energy is from the elements' crystals and molecules, whose runs had their own cutoff and k-meshes, with no correction. The electrons' responses are plain r²SCAN's. The spectrum is of independent electrons on a finer mesh, with the empty bands raised by HSE06's shift. Tauc's line is fitted where α is 30,000 to 200,000 per cm, and no gap is given where it ends well below the cells' lowest transitions. The index is at 633 nm, from ε∞ in a finite field, with that spectrum's dispersion.", "check_against_measurements": {"summary": "Against measurements on dense films and bulk glasses of oxides and oxynitrides, this method's mean error, and its root-mean-square error in a change, were: density 1% low and 5% (45 cases); Young's modulus 18% low and 21% (29 cases); index 1% high and 3% (34 cases); dielectric constant κ 3% low and 37% (76 cases); Tauc gap 13% low and 23% (31 cases, and 1 with no value). Over amorphous materials of all sorts, they were 1% high and 2% for 50 bond lengths, and 1% high and 13% for 53 coordination numbers. No formation energy or thermal conductivity was compared.", "properties": {"density": {"bar": "met", "least_change_taken_as_resolved": "12%"}, "Young's modulus": {"bar": "missed, with an error in a change of 21% (23% among films), against a bar of 11% and 64% for predicting no change", "least_change_taken_as_resolved": "26%"}, "refractive index": {"bar": "missed, with an error in a change of 4.1% among films, against a bar of 3.5% and 19% for predicting no change", "least_change_taken_as_resolved": "7%"}, "dielectric constant κ": {"bar": "missed, with an error in a change of 37% (45% among films), against a bar of 15% and 90% for predicting no change", "least_change_taken_as_resolved": "57%"}, "Tauc gap": {"bar": "missed, with an error in a change of 23%, against a bar of 9% and 39% for predicting no change", "least_change_taken_as_resolved": "26%"}, "mean bond length": {"bar": "missed, with an error in a change of 2.7% among films, against a bar of 2% and 22% for predicting no change", "least_change_taken_as_resolved": "4%"}, "mean coordination number": {"bar": "missed, with an error in a change of 13% (15% among films), against a bar of 10% and 69% for predicting no change", "least_change_taken_as_resolved": "17%"}}}, "density_g_per_cm3": {"mean": 3.033, "standard_error": 0.06, "cells": 6}, "youngs_modulus_gpa": {"mean": 167.356, "standard_error": 6.345, "cells": 6}, "refractive_index": {"mean": 1.848, "standard_error": 0.018, "cells": 4}, "static_dielectric_constant": {"mean": 8.303, "standard_error": 0.446, "cells": 4}, "tauc_gap_ev": {"mean": 4.939, "standard_error": 0.159, "cells": 4}, "mean_coordination": {"mean": 4.225, "standard_error": 0.044, "cells": 6}, "mean_bond_length_angstrom": {"mean": 1.839, "standard_error": 0.008, "cells": 6}, "formation_energy_ev_per_atom": {"mean": -1.93, "standard_error": 0.007, "cells": 6}, "reuss_lower_bound_on_youngs_modulus_gpa": 156.408, "neighbours": {"Al": {"N": {"number": 2.444, "median_distance_angstrom": 1.887}, "O": {"number": 1.75, "median_distance_angstrom": 1.804}}, "N": {"Al": {"number": 0.863, "median_distance_angstrom": 1.887}, "Si": {"number": 2.216, "median_distance_angstrom": 1.728}, "Sr": {"number": 0.221, "median_distance_angstrom": 2.834}}, "O": {"Al": {"number": 0.783, "median_distance_angstrom": 1.804}, "Si": {"number": 1.46, "median_distance_angstrom": 1.645}, "Sr": {"number": 0.348, "median_distance_angstrom": 2.673}}, "Si": {"N": {"number": 2.613, "median_distance_angstrom": 1.728}, "O": {"number": 1.358, "median_distance_angstrom": 1.645}}, "Sr": {"N": {"number": 3.462, "median_distance_angstrom": 2.834}, "O": {"number": 4.308, "median_distance_angstrom": 2.673}}}, "spectrum": {"note": "Near and below the gap it includes the defect states that so fast a quench leaves.", "photon_energy_ev": [3.9, 4.4, 4.9, 5.4, 5.9, 6.4, 6.9, 7.4, 7.9], "epsilon_2": [0.0, 0.009, 0.072, 0.169, 0.296, 0.588, 0.957, 1.522, 2.027]}, "notes_on_the_results": {"remarks": ["HSE06's highest filled and lowest empty levels at Γ, which may be a defect's, lie 4.55, 4.11, 4.36, 4.59 eV apart in the cells. It puts the six levels on each side of the gap 0.93 eV further apart, on average, than r²SCAN does.", "Tauc's line is fitted to the cells' mean r²SCAN spectrum of independent electrons, raised by that much, where α is 30,000 to 200,000 cm⁻¹. α first reaches 10,000 cm⁻¹ at 5.05 eV and 100,000 cm⁻¹ at 6.55 eV.", "The cells' own indices are 1.828, 1.823, 1.900, 1.838, and those cells' mean density is 3.047 g/cm³."]}, "run_times": ["melt and quench on the learned potential PET-MAD-S 1.6 (with VASP's single points, to correct its pressure), 6 runs (103 to 104 atoms): 7,622 to 8,171 s each on 4 vCPUs (AMD EPYC).", "r²SCAN+rVV10 relaxation in VASP, 6 runs (103 to 104 atoms): 220 to 511 s each on 16 vCPUs (AMD EPYC, Intel Xeon).", "r²SCAN response to a field in VASP, 4 runs (103 to 104 atoms): 486 to 1,069 s each on 16 vCPUs (AMD EPYC, Intel Xeon).", "r²SCAN+rVV10 force constants in VASP, 4 runs (103 to 104 atoms): 587 to 1,025 s each on 16 vCPUs (AMD EPYC, Intel Xeon).", "r²SCAN+rVV10 elastic constants in VASP, 6 runs (103 to 104 atoms): 583 to 1,051 s each on 16 vCPUs (AMD EPYC, Intel Xeon).", "HSE06 levels in VASP, 4 runs (103 to 104 atoms): 94 to 164 s each on 16 vCPUs (AMD EPYC, Intel Xeon).", "r²SCAN optical spectrum in VASP, 4 runs (103 to 104 atoms): 322 to 1,083 s each on 16 vCPUs (AMD EPYC, Intel Xeon)."]}